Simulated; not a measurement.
{"formula": "Ni12AlGe3", "space_group": "P4/mmm", "property": "magnetocrystalline anisotropy and orbital moments", "method": {"name": "r²SCAN with spin–orbit coupling, in the projected form, by second variation, summed by tetrahedra, without the spins' canting", "program": "dft", "known_error": "On 20 ferromagnetic metals in our tests, given their measured structures and orders, it had the measured easy direction for 16 and the anisotropy constant within a factor of two for 10, but another order can reverse its sign. r²SCAN has no unique form for spins that can tilt. On 60 random magnets with small cells, in the DFT code but with smearing, older PAW data and coarser k-meshes, the spin–orbit part in its multicollinear form, which we trust less, differed from the projected form's by a median of 21%, and had the other sign for 6."}, "notes": ["The anisotropy is for 0 K, and includes the dipolar energy. We haven't tested the orbital moments against measurements.", "An element's sites are numbered as they come in the structure."], "caution": "The crystal's structure or ground state is in some doubt; see the notes after the results.", "structure": {"cell": {"a": 3.53, "c": 14.137}, "sites": [["Ni", "1a", 0, 0, 0], ["Ni", "1b", 0, 0, 0.5], ["Ni", "2g", 0, 0, 0.2506], ["Ni", "4i", 0, 0.5, 0.1248], ["Ni", "4i", 0, 0.5, 0.3749], ["Al", "1c", 0.5, 0.5, 0], ["Ge", "1d", 0.5, 0.5, 0.5], ["Ge", "2h", 0.5, 0.5, 0.2487]], "relaxed_in": "r²SCAN", "starting_structure": "a calculated one from the Alexandria database"}, "values": {"anisotropy_constant_MJ_per_m3": 0.1, "anisotropy_energy_meV_per_magnetic_atom": 0.023, "easy_axis": "c", "direction_is_clear_of_the_k_point_error": true, "spin_magnetisation_T": 0.11, "orbital_moments_μB": {"spins along c": {"Ni1": 0.014, "Ni2": -0.001, "Ni3": 0.003, "Ni4": 0.018, "Ni5": 0.007}, "spins along a": {"Ni1": 0.028, "Ni2": 0.005, "Ni3": 0.009, "Ni4": 0.014, "Ni5": 0.003}}}, "ground_state": {"method": "r²SCAN", "program": "dft", "energy_above_hull_meV_per_atom": 0, "magnetic_order": "ferromagnetic", "kind_of_order_is_decided_in_this_method": false}, "notes_on_the_results": {"notes": ["Spin–orbit coupling is added to the collinear state by second variation. In r²SCAN the spin moments within atomic spheres are Ni1 0.37, Ni2 0.06, Ni3 0.12, Ni4 0.26, Ni5 0.07 μB.", "The easy axis is c. Spins at right angles to it, along a, cost 0.0227 meV per magnetic atom more, so K = 0.103 MJ/m³, to within about 0.035 from the k-points and how they are summed.", "In meV per magnetic atom, the energy along a less that along c is made of +0.0079 from spin–orbit coupling in second variation with smearing, +0.0152 from removing the smearing and −0.0003 from the dipolar fields between the atoms (without a sample's shape). Half the change in each element's spin–orbit energy is Ni +0.0073, Al +0.0000, Ge +0.0005. That splits what two elements cause together equally between them, and would add up to the first part if second order were exact. The shares leave out what removing the smearing adds, so they are at best a rough guide to which element causes the anisotropy.", "Orbital moments are means over a site's atoms, projected on orthogonalised (Löwdin) atomic orbitals, in second variation, and positive where parallel to the atom's spin.", "The anisotropy field 2|K|/M would be 2.42 T and the hardness 3.36, but no field, magnetic hardness or energy product is given as a value where μ₀M is under 0.2 T.", "The dipolar part is summed over the spin density of the run without spin–orbit coupling. It leaves out each atom's field on itself, taking an atom to be all the points that lie nearest to it.", "In its projected form, r²SCAN sees the spin density only along the direction that is being tested, so a tilt of the spins away from that direction has no exchange field. Symmetry lets the spins cant when they lie along some of these directions. The projected form leaves out the energy of that canting, which can exceed the whole anisotropy, and reverse its sign.", "The finest k-mesh has 2,904 points. The directions' energies are summed on it by tetrahedra, which have no smearing but converge more slowly with the k-mesh. The density, the spin and orbital moments and the elements' shares have a Gaussian smearing of 0.1 eV. The PAW data and the cutoff, of 528 eV, are the defaults of the DFT code.", "The remaining notes are on the crystal's structure and ground state.", "The magnetic order is undecided, since the lowest states are too close to rank with confidence. DFT often gives a metal weak moments that the real one lacks, so this one's may not be real."]}, "run_times": {"this_property": ["r²SCAN single point (16 atoms, 363 k-points, spin-polarised): 26 s on 8 vCPUs (Intel Xeon).", "NumPy and SciPy, dipolar sum over the spin density: 6 s on 8 vCPUs (Intel Xeon).", "r²SCAN single point with force-theorem magnetic anisotropy, continued from the converged state (16 atoms, 363 k-points, 2,904-point k-mesh for the non-self-consistent bands, spin-polarised): 5.6 min on 8 vCPUs (Intel Xeon).", "Together these used 49 vCPU-minutes."]}}